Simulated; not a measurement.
{"formula": "Rb2Sr2(CO3)3", "space_group": "I2_13", "property": "surface energy and band edges", "of": {"face": "(2 1 1)", "terminations": ["RbO, with Sr at 0.17 Å beneath it as cut", "O, with Rb at 0.18 Å, O at 0.37 Å and Sr at 0.51 Å beneath it as cut"]}, "method": {"name": "r²SCAN on a slab", "program": "dft"}, "notes": ["The slab's two sides differ, so its energy and stress are their means, and any pair of numbers is in the order of the terminations.", "The slab is bare and stoichiometric. A learned potential (PET-OMat) chose its cut.", "The remaining notes are on the crystal's structure and ground state.", "The gap in r²SCAN is typically 20 to 30% too narrow, by our tests."], "caution": "Some of these results are doubtful; see the notes after them.", "values": {"mean_surface_energy_J_per_m2": null, "ionisation_energy_eV": null, "electron_affinity_eV": null}, "structure": {"cell": {"a": 9.836}, "sites": [["Rb", "8a", 0.3106, 0.3106, 0.3106], ["Sr", "8a", 0.0404, 0.0404, 0.0404], ["C", "12b", 0.3413, 0, 0.25], ["O", "12b", 0.4732, 0, 0.25], ["O", "24c", 0.0193, 0.362, 0.2772]], "relaxed_in": "r²SCAN", "starting_structure": "a calculated one from the Materials Project", "slab": {"atoms": 160, "thickness_A": 20.1, "surface_cell": {"a": 8.52, "b": 13.91, "gamma": 90.0}}}, "ground_state": {"method": "r²SCAN", "program": "dft", "energy_above_hull_meV_per_atom": 1, "magnetic_order": "none"}, "notes_on_the_results": {"notes": ["As cut, the slab has an electric field inside, from a polar cut or from charge that passes between its sides, and it wasn't relaxed. Another termination of this face needn't have one. Such a field tilts a slab's levels, and makes its energy depend on its thickness. So its figures are unreliable, and none is given as a value.", "The cut breaks 11.0 Sr–O (2.58 to 2.89 Å), 8.4 Rb–O (2.89 to 2.93 Å) and 2.5 Rb–C (3.13 Å) bonds per nm², besides 2.5 Rb–O (3.50 Å) contacts, for the two new faces together."], "on_the_method": {"known_error": "None applies, since it gives no value."}}, "run_times": {"this_property": ["The learned potential PET-OMat, first guess at the structure, which DFT may not use (32 atoms): 12 s on 4 vCPUs (AMD EPYC).", "The learned potential PET-OMat, screening and relaxations of candidate slabs, 5 runs (at most 128 atoms): from 4.3 min (1 face) to 16 min (7 faces) on 16 vCPUs, summing to 37 min.", "r²SCAN single point, 18 runs: from 15 s (32 atoms, 36 k-points) to 16 min (192 atoms, 24 k-points, cell with vacuum) on 16 vCPUs, summing to 66 min.", "r²SCAN single point, 4 runs (32 atoms): from 48 s (36 k-points) to 60 s (48 k-points) on 4 vCPUs, summing to 3.5 min.", "r²SCAN relaxation in a fixed cell, 2 runs (4 k-points, cell with vacuum): 46 s (96 atoms, 6 steps) and 2.1 min (160 atoms, 7 steps) on 16 vCPUs.", "r²SCAN single point with band energies (160 atoms, 9 k-points, bands at 14 k-points, cell with vacuum): 4.2 min on 16 vCPUs (AMD EPYC).", "r²SCAN single point with band energies (32 atoms, 3×3×3 k-mesh, bands at 1 k-point): 16 s on 4 vCPUs (AMD EPYC).", "HSE06 single point with band energies (32 atoms, 3×3×3 k-mesh, bands at 2 k-points): 35 s on 16 vCPUs (AMD EPYC).", "Together these used 30 vCPU-hours.", "These runs were for 6 cuts of its faces together."]}}